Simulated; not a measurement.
{"formula": "Na3TlRh2O6", "space_group": "C2/m", "property": "spin–orbit splittings at the band edges", "method": {"name": "r²SCAN with spin–orbit coupling", "program": "dft", "known_error": "In our tests on 11 semiconductors with no atom heavier than tellurium, r²SCAN's split-off energies were typically 5% under the measured ones (in Carrier and Wei, arXiv:cond-mat/0403409), while its gaps are usually too narrow, and its spin splittings have had only one test against measurement (Sakano et al., arXiv:1205.3005)."}, "notes": ["The bands, and so the gap, were made self-consistent with spin–orbit coupling, with no atom moved.", "The crystal has an inversion, which with time reversal keeps every level twofold, so no band's spins are split.", "Coordinates of k are in the reciprocal axes of the conventional cell.", "The remaining notes are on the crystal's structure and ground state.", "In our tests on compounds of Rh, Ir, Pd, Pt or Au with oxygen or a halogen, the gap in r²SCAN was typically 30 to 50% narrower than HSE06's, which may itself be too wide."], "structure": {"cell": {"a": 5.553, "b": 9.625, "c": 5.558, "beta": 109.6}, "sites": [["Na", "2a", 0, 0, 0], ["Na", "4g", 0, 0.3326, 0], ["Tl", "2d", 0, 0.5, 0.5], ["Rh", "4h", 0, 0.1668, 0.5], ["O", "4i", 0.2106, 0, 0.7093], ["O", "8j", 0.2485, 0.3202, 0.7065]], "relaxed_in": "r²SCAN", "starting_structure": "a calculated one from the Alexandria database"}, "values": {"r²SCAN_gap_without_the_coupling_eV": 1.57, "r²SCAN_gap_with_the_coupling_eV": 1.54, "valence_top_at": "zone-boundary point k = (0, 1, 0)", "conduction_bottom_at": "Γ", "valence_spin_splitting_meV": 0, "valence_spin_splitting_coefficient_α_eV_Å": 0, "conduction_spin_splitting_meV": 0, "conduction_spin_splitting_coefficient_α_eV_Å": 0}, "ground_state": {"method": "r²SCAN", "program": "dft", "energy_above_hull_meV_per_atom": 16, "magnetic_order": "none"}, "notes_on_the_results": {"notes": ["Without the coupling, neither edge is a threefold level that lies clear of the other bands, so no split-off energy is given."]}, "run_times": {"this_property": ["r²SCAN+SOC single point with band energies (12 atoms, 4×4×4 k-mesh, with a search for the band edges over many further k-points): 18 s on 16 vCPUs (Intel Xeon)."]}}